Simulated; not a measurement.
{"formula": "Sn2Se3", "space_group": "Pnma", "property": "relaxed structure and formation energy", "method": {"name": "r²SCAN+rVV10", "program": "dft", "known_error": "On crystals of molecules or chains in our tests, it missed measured formation enthalpies by 0.07 eV per atom and volumes by 3% on average. Its competing phases and elements may have used any of our builds. Put on one zero, their energies agreed within 0.13 meV per atom in nine of ten, but about one magnetic run in fifty ended in another state."}, "notes": ["A learned potential took the relaxation's first steps, and DFT finished it. No distortion of lower symmetry was looked for, except any that an order of spins or orbitals brings, so the crystal may be unstable against one.", "The values with spin–orbit coupling rest on a further run, with no atom moved. All the others leave it out.", "The hull is built from a list of measured and predicted phases of these elements, in the same method. Most of those were relaxed by a learned potential and then loosely by DFT, which in a few left the potential's cell as it was.", "A label such as Sn1 counts that element's sites, in the structure's order.", "The formation energy is relative to grey Sn and trigonal Se.", "Our list of phases has no other structure of this formula, so none was compared."], "caution": "Some of these results are doubtful; see the notes after them.", "values": {"formation_energy_eV_per_atom": -0.452, "energy_above_hull_meV_per_atom": 6, "cohesive_energy_eV_per_atom": 3.46, "band_gap_eV": 0.35, "gap_is_direct": false, "least_direct_gap_eV": 0.58, "density_g_per_cm3": 5.84, "volume_Å3_per_atom": 26.96, "magnetic_order": "none", "formation_energy_with_spin_orbit_eV_per_atom": -0.445, "band_gap_with_spin_orbit_eV": 0.34, "least_direct_gap_with_spin_orbit_eV": 0.57, "dimensions_of_bonding": 1, "is_polar": false, "nearest_neighbours_Å": {"Sn–Se": 2.65}, "neighbours": {"Sn1": "6 Se (3 at 2.76 to 2.84 and 3 at 3.29 to 3.49 Å) [2 more Se at 3.90 Å]", "Sn2": "6 Se (1 at 2.65, 3 at 2.71 and 2 at 2.74 Å) [SnSe₆ octahedron]", "Se1": "4 Sn (1 at 2.71, 2 at 2.74 and 1 at 3.29 Å)", "Se2": "5 Sn (2 at 2.71, 1 at 2.84 and 2 at 3.49 Å)", "Se3": "3 Sn (1 at 2.65 and 2 at 2.76 Å)"}, "shortest_distances_of_other_pairs_Å": {"Sn–Sn": 3.91}, "lowest_mixture_of_other_formulas": [{"formula": "SnSe2", "space_group": "P-3m1", "share_of_atoms": 0.6, "formation_energy_eV_per_atom": -0.443, "structure_is_from": "the Materials Project"}, {"formula": "SnSe", "space_group": "Pnma", "share_of_atoms": 0.4, "formation_energy_eV_per_atom": -0.478, "structure_is_from": "the Materials Project"}], "energy_above_that_mixture_meV_per_atom": 6}, "structure": {"cell": {"a": 9.372, "b": 3.929, "c": 14.643}, "sites": [["Sn", "4c", 0.0229, 0.25, 0.1655], ["Sn", "4c", 0.1624, 0.25, 0.5522], ["Se", "4c", 0.0212, 0.25, 0.3904], ["Se", "4c", 0.1608, 0.25, 0.9925], ["Se", "4c", 0.2848, 0.25, 0.7154]], "relaxed_in": "r²SCAN+rVV10", "before_relaxation": {"source": "a guess, made by putting other elements into another crystal's structure, and relaxing or resizing it with learned potentials", "space_group": "Pnma", "cell": {"a": 9.533, "b": 3.939, "c": 15.095}, "sites": [["Sn", "4c", 0.0316, 0.25, 0.1621], ["Sn", "4c", 0.1583, 0.25, 0.5517], ["Se", "4c", 0.0226, 0.25, 0.3931], ["Se", "4c", 0.1652, 0.25, 0.9953], ["Se", "4c", 0.2808, 0.25, 0.7104]]}}, "notes_on_the_results": {"notes": ["With a gap as narrow as this crystal's, r²SCAN+rVV10 can put the wrong valley lowest, as it does in Ge.", "Through its 6 Se, each Sn shares edges with 7 Sn, and corners with 5 Sn (Sn–Se–Sn 108 to 157°).", "The strongest bonds, judged by their lengths, form chains, and the shortest contact between those is Sn–Se at 3.29 Å.", "The relaxed crystal is itself among the listed phases, one built by analogy with a form of Sn₂S₃.", "No moments survive from a start with parallel spins.", "The band gap is indirect, from a point near k = (0.11, 0, 0.03) to the zone-boundary point k = (0, 0.5, 0.5). The least direct gap lies at a point near k = (0.09, 0, 0.37). Here k is in the reciprocal axes of the conventional cell.", "In r²SCAN+rVV10, a gap as narrow as this crystal's is often half the real one, or less."]}, "run_times": {"relaxation_and_ground_state": ["The learned potential PET-MAD, first guess at the structure, which DFT may not use (20 atoms): 13 s on 4 vCPUs (AMD EPYC).", "r²SCAN+rVV10 single point, 2 runs (20 atoms): 28 s (30 k-points) and 45 s (20 k-points, spin-polarised) on 4 vCPUs (AMD EPYC).", "r²SCAN+rVV10 relaxation, 2 runs (20 atoms): 19 s (72 k-points, 2 steps) and 32 s (32 k-points, 9 steps) on 16 vCPUs (AMD EPYC).", "r²SCAN+rVV10 single point with band energies, 3 runs (20 atoms, 48 k-points): from 14 s (bands at 35 k-points) to 26 s (bands at 42 k-points) on 16 vCPUs (AMD EPYC), summing to 64 s.", "r²SCAN+rVV10+SOC single point with band energies (20 atoms, 30 k-points, bands at 15 k-points): 36 s on 16 vCPUs (AMD EPYC).", "Together these used 46 vCPU-minutes."]}}